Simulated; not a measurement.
{"material": "amorphous As₂₂Si₁₆Se₆₂", "nominal_atomic_percent": {"As": 22.0, "Se": 62.0, "Si": 16.0}, "how_its_cells_were_made": "A learned potential (a NEP) cooled 6 melts of about 100 atoms (starting temperature 1200 K) at 0.7 K/ps, under 0.3 GPa, and another, PET-MAD, annealed them. VASP, in r²SCAN+rVV10 without spin, then relaxed each glass's atoms and volume at 0 K. The melts were cooled under a load, which was chosen to bring six trial glasses near their measured densities. So fast a quench leaves more disorder than a real glass has, and the composition may really crystallise or unmix.", "cell": "Number 1 of 6. One cell's values scatter about the glass's.", "atoms_in_the_cell": {"As": 22, "Se": 62, "Si": 16}, "structure": {"method": "A learned potential's quench, last relaxed in r²SCAN+rVV10 by our DFT code.", "cubic_cell_side_angstrom": 14.458, "positions_angstrom": {"As": [[12.57, 2.9, 3.95], [6.42, 10.36, 12.72], [7.74, 5.5, 2.07], [9.29, 2.18, 4.42], [10.86, 7.3, 5.97], [1.82, 12.53, 2.85], [3.31, 4.25, 5.89], [13.13, 0.36, 11.02], [7.9, 9.95, 2.44], [0.87, 11.9, 11.08], [13.93, 12.82, 2.34], [10.05, 0.71, 8.59], [3.42, 9.98, 8.58], [11.23, 5.99, 1.9], [0.72, 5.31, 0.79], [1.32, 1.85, 14.39], [14.3, 11.89, 5.7], [2.58, 8.58, 0.83], [2.75, 1.05, 9.43], [9.26, 10.68, 5.65], [3.39, 0.44, 0.2], [7.83, 6.99, 4.13]], "Se": [[4.62, 1.87, 8.13], [9.34, 5.52, 5.28], [9.18, 14.23, 4.26], [5.61, 13.74, 5.34], [14.36, 9.2, 9.43], [8.46, 14.35, 14.15], [8.48, 12.21, 7.4], [3.03, 11.15, 11.88], [11.57, 6.19, 8.03], [12.92, 5.28, 3.48], [8.84, 10.54, 12.86], [5.85, 6.97, 11.03], [3.68, 12.38, 8.35], [14.09, 10.76, 12.83], [11.49, 11.08, 10.0], [14.18, 3.22, 7.79], [9.32, 8.78, 7.19], [2.56, 3.92, 0.07], [3.94, 7.36, 13.68], [8.0, 1.36, 7.39], [9.58, 8.43, 3.3], [3.98, 6.51, 5.31], [7.07, 10.65, 4.61], [5.33, 5.18, 2.06], [0.33, 6.62, 6.22], [5.19, 3.02, 4.95], [6.09, 11.76, 0.23], [9.25, 5.74, 10.92], [12.38, 8.09, 1.37], [2.45, 3.17, 10.54], [11.92, 14.11, 13.0], [10.76, 2.37, 2.45], [11.13, 2.65, 5.9], [7.54, 7.24, 0.4], [14.32, 5.8, 10.13], [0.57, 6.88, 13.35], [14.05, 12.84, 7.93], [2.39, 9.61, 6.41], [0.84, 14.19, 11.88], [11.84, 5.1, 14.14], [0.37, 1.52, 2.13], [2.41, 12.71, 0.51], [4.13, 1.27, 2.31], [12.93, 13.42, 4.47], [1.95, 6.76, 2.27], [2.24, 0.61, 5.47], [6.87, 3.17, 10.63], [11.68, 8.05, 12.04], [4.55, 8.96, 2.26], [0.39, 10.59, 2.66], [12.62, 10.18, 6.26], [9.53, 11.65, 1.88], [5.68, 9.3, 8.0], [4.23, 0.25, 11.17], [6.67, 5.71, 7.87], [3.03, 6.77, 8.92], [1.76, 3.95, 4.03], [6.44, 11.88, 10.85], [13.36, 2.69, 11.63], [9.8, 2.72, 12.96], [8.87, 14.31, 10.55], [10.48, 2.97, 9.21]], "Si": [[13.75, 5.5, 7.94], [7.8, 13.97, 6.07], [8.34, 12.09, 14.45], [2.22, 1.81, 3.47], [5.29, 7.24, 8.82], [5.34, 7.21, 1.0], [4.29, 12.52, 10.55], [9.87, 0.49, 12.48], [7.16, 5.38, 10.1], [12.94, 9.72, 11.17], [12.82, 7.12, 13.81], [9.11, 3.47, 10.95], [0.26, 3.54, 10.0], [2.45, 7.34, 6.79], [4.44, 1.12, 6.01], [13.09, 10.82, 8.39]]}}, "density": {"method": "The volume that VASP's r²SCAN+rVV10 gave after the learned potential's quench.", "known_error": "It was about 4% under the measured density in 32 chalcogenide glasses and films.", "g_per_cm3": 3.84}, "thermal_conductivity": {"method": "Calculated by the harmonic theory of Allen and Feldman, in r²SCAN+rVV10 without spin, by our plane-wave PAW DFT code. That relaxed the cell's atoms again at its volume, to 0.003 eV/Å, and found its force constants by perturbation theory, at 300 eV and Γ. They were interpolated to 4×4×4 wavevectors, with the long-ranged forces of the Born charges. A mode's diffusivity sums its couplings to the others by the heat flux, and we gave that sum's delta function a Gaussian's standard deviation of 0.43 meV, which is four spacings of the lower half of the modes. The modes have Bose–Einstein statistics, and the structure is frozen at every temperature. Anharmonicity, the long free paths of sound waves, any electrons' heat and a film's interfaces are left out.", "known_error": "It usually reads low, and it failed its check on changes. For about 35 chalcogenide glasses and films at room temperature, it gave a median of about 0.75 of the measured value, and 0.6 to 1.15 for eight in ten. Most bulk selenides read about 0.7, as did Ge₂Sb₂Te₅, the best-measured film, while one laboratory's films and two Te-rich glasses mostly read high. It followed the changes among bulk Ge–Ga–Se glasses, but among like tellurides it did worse than assuming none. Other temperatures are unchecked, and many such glasses soften or crystallise below 600 K.", "cautions": ["Some of these results are doubtful; see the notes after them."], "at_300_k_w_per_m_k": 0.153, "along_x_y_and_z_at_300_k_w_per_m_k": [0.152, 0.171, 0.135], "by_temperature_w_per_m_k": {"100 K": 0.134, "150 K": 0.143, "200 K": 0.148, "250 K": 0.151, "300 K": 0.153, "400 K": 0.155, "500 K": 0.155, "600 K": 0.156}, "notes_on_the_results": {"cautions": ["In this cell, some interpolated modes away from Γ are imaginary, and are left out."]}}, "dielectric_response": {"method": "Perturbation theory in r²SCAN+rVV10 by our DFT code, on one shifted k-point, with the ions' part from the harmonic modes at Γ. One soft mode can dominate that part in a cell.", "known_error": "These weren't checked against measurements, and defect levels in a quenched cell's gap can inflate them. In 99 chalcogenide cells the electronic constant was a median 6% above that of a method in VASP, and the static one 9%.", "electronic_dielectric_constant": 5.86, "static_dielectric_constant": 7.77, "mean_born_charges_e": {"As": 1.6, "Se": -1.17, "Si": 2.34}}, "run_times": ["r²SCAN+rVV10 relaxation, perturbation theory with a field and Allen–Feldman sums in our DFT code (100 atoms): 1,003 s on 16 vCPUs (AMD EPYC)."]}